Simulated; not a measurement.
{"formula": "FrAm2F8", "space_group": "C2/m", "property": "orbital make-up of the electronic states", "method": {"name": "r²SCAN, with Löwdin's projections of the states", "program": "our DFT code", "known_error": "In our tests on 61 crystals, our DFT code and VASP agreed within 0.05 eV on a centre and 1 point on a share nine times in ten, but another choice of orbitals often changes a share by 10 to 60% of itself, and typically moves a centre by 0.1 eV, or by 0.3 for an early metal's d and 0.7 for a metal's p."}, "notes": ["Our DFT code projects the states on free atoms' orbitals, made orthogonal by Löwdin's method, and our own script averages over energy, so counts and shares are approximate.", "A shell's centre is the mean energy of the middle 80% of its filled states, over all its element's atoms, and its marks are the means around their 10% and 90% points. Its count includes its share of the bonds, so a formally empty shell has one too.", "What a shell has below the lowest energy that is counted, as in the 2s bands of N, O and F, is left out, so its count can be short.", "Energies are from the Fermi level, and states are counted down to −12 eV. A shell may have gaps between its marks, so its centre is a mean and needn't be a level. Weight in a distant band can pull a mark far out, and the centre too.", "In reality the 5f states of Am are much changed by spin–orbit coupling and by correlation, which are left out, so their figures are only a rough guide.", "Densities of states are of both spins, and are converged to about 5%, except beside narrow peaks and in dips. Those at the Fermi level are averaged over about 0.1 eV, so beside a steep edge they take in its tail.", "The empty d shell of Fr isn't projected on, though those of Ca, Sr and Ba are. So the other atoms' figures take in part of that weight, and can read up to about a fifth higher than they would beside one of those three.", "The rest of the states lies in shells that aren't named, such as most elements' outer s, or in no orbital, as between the atoms. Most metals' empty p shells aren't projected on, so their neighbours' counts and shares take in part of that weight.", "The d shell of Am is wide enough to take in part of the neighbours' states, so its weight in the filled states and at the Fermi level can be too high.", "The remaining notes are on the crystal's structure and ground state.", "Nearly all the compounds of Am and Fr from which the hull is built are copies of like elements' compounds, so a missing competing phase is likelier than usual.", "A partly filled 5f shell has several states in r²SCAN, and a calculation can end in one that is up to 0.1 eV per atom above the lowest, with another gap and another ranking of the magnetic orders. In our tests against measurement, r²SCAN bound trivalent americium too weakly, by about 0.8 eV for each Am atom, and tetravalent by 0.4. So it can make americium divalent where it really isn't.", "The ground state's moments on americium are the spins alone, without the orbital moments that spin–orbit coupling brings. In trivalent americium, the usual kind, the orbital moment cancels the spin, so americium may really have no moment.", "r²SCAN can give a metal moments that are too large, or that the real one lacks, and can choose the wrong order."], "caution": "The crystal's structure or ground state is in some doubt; see the notes after the results.", "values": {"filled_shells": {"Am 6d": {"electrons_per_atom": 1.0, "centre_eV": -4.89, "lower_mark_eV": -5.8, "upper_mark_eV": -3.7}, "Am 5f": {"electrons_per_atom": 5.9, "centre_eV": -1.2, "lower_mark_eV": -3.6, "upper_mark_eV": -0.4}, "F 2p": {"electrons_per_atom": 5.5, "centre_eV": -3.95, "lower_mark_eV": -5.3, "upper_mark_eV": -2.9}}, "states_at_the_fermi_level_per_eV_per_atom": 0.9, "mean_states_per_eV_per_atom_in_ranges_from_the_fermi_level": {"−1.5 to 0 eV": 0.67, "−0.3 to 0 eV": 0.3, "0 to 0.3 eV": 0.3, "0 to 1.5 eV": 0.18}, "shares_at_the_fermi_level_percent": {"Am 5f": 89, "F 2p": 9, "Am 6d": 1, "the rest": 2}, "states_at_the_fermi_level_per_eV_per_atom_of_its_element": {"Am 6d": 0.026, "Am 5f": 4.37, "F 2p": 0.12}}, "structure": {"cell": {"a": 7.097, "b": 11.467, "c": 4.511, "beta": 95.03}, "sites": [["Fr", "2a", 0, 0, 0], ["Am", "4h", 0, 0.3294, 0.5], ["F", "4g", 0, 0.2853, 0], ["F", "4i", 0.4113, 0, 0.2542], ["F", "8j", 0.1899, 0.1528, 0.5547]], "relaxed_in": "r²SCAN", "starting_structure": "a guess, made by putting other elements into another crystal's structure, with its cell estimated from like compounds, by learned potentials and a fit to DFT's volumes"}, "ground_state": {"method": "r²SCAN", "program": "our DFT code", "energy_above_hull_meV_per_atom": 0, "magnetic_order": "ferromagnetic", "kind_of_order_is_decided_in_this_method": false}, "notes_on_the_results": {"notes": ["Within 1.5 eV of the Fermi level the density of states, per eV and atom and averaged over about 0.1 eV, is highest (1.22) at −0.65 eV. It stays above half of that from −0.78 to −0.53 eV. Within 1.5 eV of the Fermi level it is lowest (0.000) at the upper end of that range.", "The remaining notes are on the crystal's structure and ground state.", "The magnetic order is undecided, since the lowest states are too close to rank with confidence.", "The ground state's Fermi level lies less than 0.1 eV above a gap of about 0.4 eV, with 1 electron between them for every 11 atoms, and less than 0.1 eV below a gap of about 0.5 eV, with 1 hole between them for every 11 atoms. r²SCAN puts the filled 5f levels of americium too high and the empty ones too low, which can close a gap, and then makes its magnetic order unreliable. Such salts are usually insulators, so the real crystal may well have a gap."]}, "run_times": {"this_property": ["Our DFT code, r²SCAN single point with density of states (11 atoms, 288 k-points, 1,815-point k-mesh for the density of states, spin-polarised): 1.9 min on 16 vCPUs (AMD EPYC)."]}}